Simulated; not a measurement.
{"material": "GaN with Be on 12.5% of the cation sites and Ge on 12.5% of the cation sites, stress-free", "series": ["GaN with 6 Be on cation sites and 6 X on cation sites, in a cell of 48 formula units, stress-free: the element X changes", "GaN with n Be on cation sites and n Ge on cation sites, in a cell of 48 formula units, stress-free: the number n changes", "GaN with 6 X on cation sites and 6 Ge on cation sites, in a cell of 48 formula units, stress-free: the element X changes"], "method": "Plane-wave PAW DFT in our DFT code, with static nuclei, in a neutral periodic cell of 48 formula units, Ga36Be6Ge6N48. Structures were searched with the learned potential PET-MAD, which also proposed the steps, and relaxed on r²SCAN+rVV10's forces at the k-point (¼, ¼, ¼). Values in r²SCAN, PBEsol and LDA are each relaxed again in that functional, on its own lattice, and HSE06's are single points on the r²SCAN+rVV10 structures. Energies, gaps and charges are taken on four k-points that include Γ, after a search for lower electronic states, which also tries spin in the main method, and in the others if the gap is narrow. A gap is between the last filled and the first empty level there, a defect's included. The smooth cutoff is centred at 570 eV, or 510 eV in HSE06. The cell's size and c/a are free, and it keeps its hexagonal shape. The cations are in one fixed quasi-random arrangement. Coordinations are Hoppe's effective ones, with their weighted bond lengths. The dopants' and vacancies' sites aren't searched again in the reversed state, so it can differ in energy. Uniform reversal is a climbing elastic band on which the columns of atoms along c are held in step. The atoms are otherwise free. A barrier is its top over the starting state. That top wasn't tested for a second unstable direction, so a lower way may lie beside it. The polarisation is half the charge that a reversal moves along c, by Berry phases. Those phases, and the images' and the reversed state's energies, are at (¼, ¼, ¼). The steepest slope is the field along c at which the band's own path would run downhill throughout. Nothing is relaxed in a field, so it only estimates the intrinsic coercive field. Real films switch by nuclei and moving walls, at lower fields. The free path holds no atoms, and its barrier depends on the cell's size. It was searched with PET-MAD, on which its way between the saddles rests. The other methods have only the saddle that is highest in the main one.", "known_errors": ["The checks against measurements give mean differences, for r²SCAN+rVV10 unless another method is named. Our marks were set beforehand. A value's is in brackets, and changes between compositions or stresses have to be within 50% of their size, with 80% going the right way.", "The polarisation, against the remanent one of AlScN, AlBN, AlYN, AlGdN, GaScN and ZnMgO films: 7% off on 15 values (mark 10%); the changes are 37% off; 6 of 6 go the right way. This met our marks.", "The steepest slope of a uniform reversal's energy against its polarisation, in stress-free cells, against alloy films' coercive fields: 4.0 times as large on 9 values (mark 50%). This missed our marks. In clamped AlScN it's 6 times. Films switch by nuclei and moving walls.", "That slope's relative changes, against those of coercive fields: the changes are 39% off; 12 of 14 go the right way. This met our marks.", "Barriers have no measured values. Other dopants weren't checked, nor the effects of vacancies.", "VASP's r²SCAN+rVV10 differs by 1% on 6 barriers (of 228 meV per formula unit on average).", "In undoped crystals, on 24 barriers (of 409 meV per formula unit on average), the differences from the RPA are 3% for r²SCAN+rVV10, 4% for r²SCAN, 8% for PBEsol, 4% for LDA and 2% for HSE06.", "The free path is searched twice, the second time harder, and the lower sound one is kept. ", "Our DFT code warns that the Berry phases' mesh is coarse, but 2×2×4 k-points changed 7 polarisations by 0.2% at most.", "Another quasi-random arrangement of the dopants changed 12 uniform barriers by 4% on average, and 19 meV per formula unit at most."], "starting_state": {"r²SCAN+rVV10": {"a_A": 3.129, "c_A": 5.096, "c_over_a": 1.629, "mean_u": 0.3772, "least_and_most_buckling_of_a_column_A": [0.57, 0.78], "volume_per_cation_site_A3": 21.61, "by_element": {"Ga": {"coordination": 4.0, "bond_A": 1.937, "bader_charge_e": 1.66}, "Ge": {"coordination": 4.0, "bond_A": 1.871, "bader_charge_e": 2.07}, "Be": {"coordination": 3.9, "bond_A": 1.805, "bader_charge_e": 1.73}, "N": {"coordination": 3.9, "bond_A": 1.909, "bader_charge_e": -1.72}}}, "gap_eV": {"r²SCAN+rVV10": 2.04, "HSE06": 2.91}}, "uniform_reversal": {"by the layered hexagonal structure": {"motion": "Each buckled layer flattens, and buckles the other way.", "barrier_meV_per_formula_unit": {"r²SCAN+rVV10": 458.9, "r²SCAN": 460.8, "PBEsol": 435.3, "LDA": 452.3, "HSE06": 456.1}, "polarisation_uC_per_cm2": {"r²SCAN+rVV10": 138.2, "r²SCAN": 137.5, "PBEsol": 137.8, "LDA": 140.6}, "steepest_slope_as_a_field_there_and_back_MV_per_cm": {"r²SCAN+rVV10": [36.5, 37.0], "r²SCAN": [36.8, 37.3], "PBEsol": [34.8, 35.2], "LDA": [36.5, 36.8]}, "reversed_state's_energy_meV_per_formula_unit": {"r²SCAN+rVV10": 0.9, "r²SCAN": 0.7, "PBEsol": 0.9, "LDA": 1.2}, "r²SCAN+rVV10": {"anions'_mean_travel_against_the_cations_A": 1.252, "effective_charge_of_an_anion_over_that_travel_e": -2.98, "images": {"charge_switched_uC_per_cm2": [0.0, 6.4, 19.7, 42.4, 70.7, 103.1, 138.7, 174.6, 209.0, 236.5, 256.8, 269.9, 276.3], "energy_meV_per_formula_unit": [0.0, 19.2, 78.2, 187.9, 316.8, 419.7, 459.5, 418.7, 305.4, 176.3, 77.7, 19.9, 0.9], "largest_force_left_eV_per_A": 0.04}}, "top": {"r²SCAN+rVV10": {"a_A": 3.227, "c_A": 4.77, "c_over_a": 1.478, "mean_u": 0.5, "least_and_most_buckling_of_a_column_A": [-0.01, 0.01], "volume_per_cation_site_A3": 21.51, "by_element": {"Ga": {"coordination": 3.4, "bond_A": 1.919, "bader_charge_e": 1.7}, "Ge": {"coordination": 3.6, "bond_A": 1.869, "bader_charge_e": 2.11}, "Be": {"coordination": 3.0, "bond_A": 1.739, "bader_charge_e": 1.74}, "N": {"coordination": 3.3, "bond_A": 1.881, "bader_charge_e": -1.75}}}, "gap_eV": {"r²SCAN+rVV10": 1.36, "HSE06": 2.2}}}}, "lowest_free_path_found": {"search": "PET-MAD relaxed 10 paths, towards 1 reversed state. The one that was kept, by its r²SCAN+rVV10 top, began as the route by the layered hexagonal structure, taken by single columns. It has 17 high summits in PET-MAD, of which r²SCAN+rVV10 refined 1.", "barrier_meV_per_formula_unit": {"r²SCAN+rVV10": 101.5, "r²SCAN": 95.4, "PBEsol": 95.6, "LDA": 102.4, "HSE06": 92.1}, "r²SCAN+rVV10": {"barrier_eV_per_cell": 4.87, "barrier_over_the_lowest_uniform_one": 0.22, "columns_at_the_top": {"under a fifth of the way": 10, "on their way": 1, "over four fifths of the way": 13}}, "top": {"r²SCAN+rVV10": {"a_A": 3.141, "c_A": 5.184, "c_over_a": 1.651, "mean_u": 0.5185, "least_and_most_buckling_of_a_column_A": [-0.81, 0.7], "volume_per_cation_site_A3": 22.14, "by_element": {"Ga": {"coordination": 3.9, "bond_A": 1.933, "bader_charge_e": 1.67}, "Ge": {"coordination": 3.9, "bond_A": 1.869, "bader_charge_e": 2.08}, "Be": {"coordination": 3.8, "bond_A": 1.797, "bader_charge_e": 1.73}, "N": {"coordination": 3.9, "bond_A": 1.906, "bader_charge_e": -1.73}}}, "gap_eV": {"r²SCAN+rVV10": 2.09, "HSE06": 2.96}}}, "changes": {"from": "GaN, stress-free", "the barrier to uniform reversal by the layered hexagonal structure, in meV per formula unit": {"r²SCAN+rVV10": -31.3, "r²SCAN": -34.6, "PBEsol": -32.8, "LDA": -34.7, "HSE06": -33.6, "methods_agree_on_the_sign": "yes"}, "the barrier on the lowest free path found, in meV per formula unit": {"r²SCAN+rVV10": -24.7, "r²SCAN": -24.6, "PBEsol": -22.9, "LDA": -24.2, "HSE06": -24.3, "methods_agree_on_the_sign": "yes"}, "the polarisation that reverses by the layered hexagonal structure, in μC/cm²": {"r²SCAN+rVV10": 4.0, "r²SCAN": 4.0, "PBEsol": 4.1, "LDA": 4.0, "methods_agree_on_the_sign": "yes"}}, "r²SCAN+rVV10_structure_at_the_top_by_the_layered_hexagonal_structure": {"cell_A": [[9.681, 0.0, 0.0], [0.0, 11.178, 0.0], [0.0, 0.0, 9.539]], "fractional_positions": {"Ga": "0.0010 0.9950 0.9653; 0.1756 0.2431 0.9586; 0.0032 0.1663 0.2167; 0.1690 0.4149 0.2123; 0.0043 0.9969 0.4742; 0.1765 0.2416 0.4799; 0.0067 0.1647 0.7222; 0.1738 0.4117 0.7244; 0.0018 0.5013 0.9587; 0.0004 0.6674 0.2260; 0.1722 0.9176 0.2240; 0.0039 0.4991 0.4792; 0.1742 0.7555 0.4898; 0.0036 0.6687 0.7141; 0.1812 0.9260 0.7165; 0.3356 0.1605 0.2195; 0.4964 0.4149 0.2156; 0.4896 0.2460 0.4839; 0.3380 0.5025 0.9412; 0.4981 0.7604 0.9531; 0.4985 0.9204 0.2033; 0.4946 0.7586 0.4871; 0.4923 0.9267 0.7328; 0.8291 0.2431 0.9614; 0.6631 0.1657 0.2220; 0.6568 0.9980 0.4719; 0.8334 0.2480 0.4774; 0.6565 0.1673 0.7158; 0.8291 0.4153 0.7206; 0.6628 0.4967 0.9537; 0.8299 0.7560 0.9612; 0.8290 0.9201 0.2123; 0.6616 0.4981 0.4849; 0.8313 0.7524 0.4785; 0.6566 0.6644 0.7216; 0.8274 0.9209 0.7262", "Ge": "0.1719 0.7546 0.9498; 0.4951 0.2424 0.9542; 0.3325 0.6650 0.2181; 0.3369 0.5020 0.4964; 0.8332 0.4163 0.2174; 0.6648 0.6655 0.2176", "Be": "0.3421 0.0042 0.9608; 0.3368 0.0006 0.4772; 0.3352 0.1666 0.7196; 0.4966 0.4125 0.7231; 0.3384 0.6656 0.7209; 0.6598 0.0004 0.9653", "N": "0.0014 0.9974 0.2150; 0.1677 0.2515 0.2210; 0.0012 0.1666 0.4716; 0.1751 0.4172 0.4807; 0.0010 0.9957 0.7243; 0.1814 0.2429 0.7173; 0.0021 0.1656 0.9672; 0.1704 0.4165 0.9554; 0.9983 0.4986 0.2186; 0.1689 0.7479 0.2134; 0.0035 0.6689 0.4760; 0.1807 0.9222 0.4803; 0.9985 0.4979 0.7193; 0.1844 0.7428 0.7268; 0.0055 0.6722 0.9647; 0.1766 0.9151 0.9607; 0.3326 0.9956 0.1991; 0.5018 0.2506 0.2051; 0.3358 0.1514 0.4533; 0.4927 0.4164 0.4579; 0.3359 0.0210 0.7376; 0.4861 0.2594 0.7331; 0.3383 0.1590 0.9877; 0.4978 0.4113 0.9797; 0.3309 0.5033 0.2243; 0.5002 0.7458 0.2166; 0.3339 0.6618 0.4482; 0.4816 0.9211 0.4710; 0.3467 0.5083 0.7125; 0.4852 0.7462 0.7236; 0.3314 0.6684 0.9908; 0.5061 0.9278 0.9651; 0.6642 0.0005 0.2425; 0.8324 0.2527 0.2150; 0.6628 0.1725 0.4770; 0.8334 0.4181 0.4527; 0.6631 0.0002 0.6955; 0.8334 0.2495 0.7238; 0.6600 0.1559 0.9613; 0.8328 0.4164 0.9852; 0.6693 0.5015 0.2209; 0.8287 0.7471 0.2143; 0.6623 0.6672 0.4589; 0.8346 0.9165 0.4675; 0.6536 0.4922 0.7177; 0.8283 0.7473 0.7252; 0.6628 0.6647 0.9801; 0.8178 0.9252 0.9708"}}, "run_times": ["one route's r²SCAN+rVV10 relaxations and elastic bands in our DFT code, with starts and steps from PET-MAD (96 atoms): 1,050 s on 8 vCPUs (AMD EPYC 9755).", "a search for paths with PET-MAD, and its r²SCAN+rVV10 saddles in our DFT code, 2 runs (96 atoms): 2,094 to 6,975 s each on 16 vCPUs (AMD EPYC 9755, Intel Xeon 6975P-C).", "r²SCAN+rVV10 single points in our DFT code, with a search for lower electronic states and Bader charges (96 atoms): 654 s on 8 vCPUs (AMD EPYC 9755).", "the phases, bands and saddle relaxed again in r²SCAN, in our DFT code, with steps from PET-MAD (96 atoms): 1,102 s on 8 vCPUs (AMD EPYC 9755).", "r²SCAN single points in our DFT code, with a search for lower electronic states (96 atoms): 174 s on 8 vCPUs (AMD EPYC 9755).", "the phases, bands and saddle relaxed again in PBEsol, in our DFT code, with steps from PET-MAD (96 atoms): 646 s on 8 vCPUs (AMD EPYC 9755).", "PBEsol single points in our DFT code, with a search for lower electronic states (96 atoms): 101 s on 8 vCPUs (AMD EPYC 9755).", "the phases, bands and saddle relaxed again in LDA, in our DFT code, with steps from PET-MAD (96 atoms): 634 s on 8 vCPUs (AMD EPYC 9755).", "LDA single points in our DFT code, with a search for lower electronic states (96 atoms): 101 s on 8 vCPUs (AMD EPYC 9755).", "HSE06 single points in our DFT code, with a search for lower electronic states (96 atoms): 70 s on one H100.", "r²SCAN+rVV10 single points in our DFT code, with a search for lower electronic states and Berry phases (96 atoms): 254 s on 8 vCPUs (AMD EPYC 9755).", "r²SCAN single points in our DFT code, with a search for lower electronic states and Berry phases (96 atoms): 260 s on 8 vCPUs (AMD EPYC 9755).", "PBEsol single points in our DFT code, with a search for lower electronic states and Berry phases (96 atoms): 225 s on 8 vCPUs (AMD EPYC 9755).", "LDA single points in our DFT code, with a search for lower electronic states and Berry phases (96 atoms): 188 s on 8 vCPUs (AMD EPYC 9755)."]}